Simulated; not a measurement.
{"formula": "I2O5", "space_group": "P2_1/c", "property": "spin–orbit splittings at the band edges", "method": {"name": "r²SCAN with spin–orbit coupling", "program": "dft", "known_error": "In our tests on 11 semiconductors with no atom heavier than tellurium, r²SCAN's split-off energies were typically 5% under the measured ones (in Carrier and Wei, arXiv:cond-mat/0403409), while its gaps are usually too narrow, and its spin splittings have had only one test against measurement (Sakano et al., arXiv:1205.3005)."}, "notes": ["The bands, and so the gap, were made self-consistent with spin–orbit coupling, with no atom moved.", "The crystal has an inversion, which with time reversal keeps every level twofold, so no band's spins are split.", "Coordinates of k are in the reciprocal axes of the conventional cell.", "The remaining notes are on the crystal's structure and ground state.", "The gap in r²SCAN is typically 20 to 30% too narrow, by our tests."], "values": {"r²SCAN_gap_without_the_coupling_eV": 3.22, "r²SCAN_gap_with_the_coupling_eV": 3.14, "valence_top_at": "near k = (0, 0.17, 0)", "conduction_bottom_at": "near k = (0.23, 0, −0.4)", "valence_spin_splitting_meV": 0, "valence_spin_splitting_coefficient_α_eV_Å": 0, "conduction_spin_splitting_meV": 0, "conduction_spin_splitting_coefficient_α_eV_Å": 0}, "structure": {"cell": {"a": 11.034, "b": 5.068, "c": 8.237, "beta": 107.25}, "sites": [["I", "4e", 0.126, 0.1188, 0.2157], ["I", "4e", 0.3739, 0.6783, 0.1589], ["O", "4e", 0.0145, 0.6544, 0.6545], ["O", "4e", 0.1958, 0.0367, 0.4341], ["O", "4e", 0.2497, 0.5305, 0.6209], ["O", "4e", 0.3095, 0.0066, 0.7968], ["O", "4e", 0.4897, 0.6429, 0.8339]], "relaxed_in": "r²SCAN", "starting_structure": "a calculated one from the Materials Project"}, "ground_state": {"method": "r²SCAN", "program": "dft", "energy_above_hull_meV_per_atom": 0, "magnetic_order": "none"}, "notes_on_the_results": {"notes": ["Without the coupling, neither edge is a threefold level that lies clear of the other bands, so no split-off energy is given."]}, "run_times": {"this_property": ["r²SCAN+SOC single point with band energies (28 atoms, 24 k-points, with a search for the band edges over many further k-points): 29 s on 16 vCPUs (AMD EPYC)."]}}